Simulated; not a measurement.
{"formula": "Fe2N", "space_group": "P-1", "property": "orbital make-up of the electronic states", "method": {"name": "r²SCAN, with Löwdin's projections of the states", "program": "our DFT code", "known_error": "In our tests on 61 crystals, our DFT code and VASP agreed within 0.05 eV on a centre and 1 point on a share nine times in ten, but another choice of orbitals often changes a share by 10 to 60% of itself, and typically moves a centre by 0.1 eV, or by 0.3 for an early metal's d and 0.7 for a metal's p."}, "notes": ["Our DFT code projects the states on free atoms' orbitals, made orthogonal by Löwdin's method, and our own script averages over energy, so counts and shares are approximate.", "A shell's centre is the mean energy of the middle 80% of its filled states, over all its element's atoms, and its marks are the means around their 10% and 90% points. Its count includes its share of the bonds, so a formally empty shell has one too.", "What a shell has below the lowest energy that is counted, as in the 2s bands of N, O and F, is left out, so its count can be short.", "Energies are from the Fermi level, and states are counted down to −12 eV. A shell may have gaps between its marks, so its centre is a mean and needn't be a level. Weight in a distant band can pull a mark far out, and the centre too.", "Densities of states are of both spins, and are converged to about 5%, except beside narrow peaks and in dips. Those at the Fermi level are averaged over about 0.1 eV, so beside a steep edge they take in its tail.", "The rest of the states lies in shells that aren't named, such as most elements' outer s, or in no orbital, as between the atoms. Most metals' empty p shells aren't projected on, so their neighbours' counts and shares take in part of that weight.", "The remaining notes are on the crystal's structure and ground state.", "r²SCAN can give a metal moments that are too large, or that the real one lacks, and can choose the wrong order."], "values": {"filled_shells": {"Fe 3d": {"electrons_per_atom": 6.5, "centre_eV": -3.43, "lower_mark_eV": -6.4, "upper_mark_eV": -1.1}, "N 2p": {"electrons_per_atom": 4.4, "centre_eV": -6.32, "lower_mark_eV": -8.2, "upper_mark_eV": -2.2}}, "states_at_the_fermi_level_per_eV_per_atom": 0.47, "mean_states_per_eV_per_atom_in_ranges_from_the_fermi_level": {"−1.5 to 0 eV": 0.53, "−0.3 to 0 eV": 0.45, "0 to 0.3 eV": 0.5, "0 to 1.5 eV": 0.98}, "shares_at_the_fermi_level_percent": {"Fe 3d": 87, "N 2p": 7, "the rest": 7}, "states_at_the_fermi_level_per_eV_per_atom_of_its_element": {"Fe 3d": 0.61, "N 2p": 0.096}}, "structure": {"cell": {"a": 4.421, "b": 4.931, "c": 5.632, "alpha": 87.57, "beta": 89.12, "gamma": 89.86}, "sites": [["Fe", "2i", 0.2328, 0.0753, 0.1154], ["Fe", "2i", 0.239, 0.612, 0.8837], ["Fe", "2i", 0.2585, 0.5782, 0.3836], ["Fe", "2i", 0.2645, 0.073, 0.6258], ["N", "2i", 0.0036, 0.2587, 0.3777], ["N", "2i", 0.4965, 0.7352, 0.1419]], "relaxed_in": "r²SCAN", "starting_structure": "a calculated one from the Materials Project"}, "ground_state": {"method": "r²SCAN", "program": "our DFT code", "energy_above_hull_meV_per_atom": 88, "magnetic_order": "ferrimagnetic"}, "notes_on_the_results": {"notes": ["Within 1.5 eV of the Fermi level the density of states, per eV and atom and averaged over about 0.1 eV, is highest (1.52) at +1.15 eV. Within 1.5 eV of the Fermi level it is lowest (0.43) at −0.15 eV.", "The remaining notes are on the crystal's structure and ground state.", "The crystal's relaxation began in space group Pbcn with 12 atoms in the primitive cell, and didn't keep that symmetry."]}, "run_times": {"this_property": ["Our DFT code, r²SCAN single point with density of states (12 atoms, 392 k-points, 2,340-point k-mesh for the density of states, spin-polarised): 2.4 min on 16 vCPUs (AMD EPYC)."]}}